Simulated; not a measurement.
{"formula": "Sr2NpS4", "space_group": "Pbam", "property": "orbital make-up of the electronic states", "method": {"name": "r²SCAN+rVV10, with Löwdin's projections of the states", "program": "our DFT code", "known_error": "In our tests on 61 crystals, our DFT code and VASP agreed within 0.05 eV on a centre and 1 point on a share nine times in ten, but another choice of orbitals often changes a share by 10 to 60% of itself, and typically moves a centre by 0.1 eV, or by 0.3 for an early metal's d and 0.7 for a metal's p."}, "notes": ["Our DFT code projects the states on free atoms' orbitals, made orthogonal by Löwdin's method, and our own script averages over energy, so counts and shares are approximate.", "A shell's centre is the mean energy of the middle 80% of its filled states, over all its element's atoms, and its marks are the means around their 10% and 90% points. Its count includes its share of the bonds, so a formally empty shell has one too.", "Energies are from the valence-band top, and states are counted down to −12 eV, or −17 for Np 6d and S 3p. A shell may have gaps between its marks, so its centre is a mean and needn't be a level. Weight in a distant band can pull a mark far out, and the centre too.", "In reality the 5f states of Np are much changed by spin–orbit coupling and by correlation, which are left out, so their figures are only a rough guide.", "The shares of the highest filled and the lowest empty state are means over any states that are degenerate with them. Those within 0.3 eV can differ, since a flatter band nearby can outweigh that state.", "The rest of the states lies in shells that aren't named, such as most elements' outer s, or in no orbital, as between the atoms. Most metals' empty p shells aren't projected on, so their neighbours' counts and shares take in part of that weight.", "The empty d shell of Sr is projected on for the shares, and not for the counts.", "The d shells of Sr and Np are wide enough to take in part of the neighbours' states, so their weight in the filled states can be too high.", "The remaining notes are on the crystal's structure and ground state.", "A partly filled 5f shell has several states in r²SCAN, and a calculation can end in one that is up to 0.1 eV per atom above the lowest, with another gap and another ranking of the magnetic orders.", "The ground state's moments on neptunium are the spins alone, without the orbital moments that spin–orbit coupling brings. The real moments on neptunium, and their order, may be quite different, or they may vanish.", "r²SCAN puts the filled 5f levels of neptunium too high and the empty ones too low, so the real gap may be much wider than r²SCAN's.", "r²SCAN+rVV10 can choose the wrong magnetic order, or give one to a crystal that really has none."], "structure": {"cell": {"a": 7.348, "b": 11.994, "c": 4.198}, "sites": [["Sr", "4g", 0.0837, 0.3172, 0], ["Np", "2b", 0, 0, 0.5], ["S", "4g", 0.2303, 0.0486, 0], ["S", "4h", 0.1337, 0.7958, 0.5]], "relaxed_in": "r²SCAN+rVV10", "starting_structure": "a calculated one from the Alexandria database"}, "values": {"filled_shells": {"Np 6d": {"electrons_per_atom": 2.3, "centre_eV": null, "lower_mark_eV": null, "upper_mark_eV": -1.7}, "Np 5f": {"electrons_per_atom": 3.9, "centre_eV": -0.65, "lower_mark_eV": -1.9, "upper_mark_eV": -0.2}, "S 3p": {"electrons_per_atom": 5.0, "centre_eV": -1.97, "lower_mark_eV": -3.1, "upper_mark_eV": -1.0}}, "shares_within_0.3_eV_of_the_valence_band_top_percent": {"Np 5f": 79, "S 3p": 18, "Sr 4d": 2, "the rest": 1}, "shares_within_0.3_eV_of_the_conduction_band_bottom_percent": {"Np 5f": 82, "S 3p": 9, "Sr 4d": 4, "Np 6d": 2, "the rest": 2}, "shares_of_the_highest_filled_state_percent": {"Np 5f": 67, "S 3p": 30, "Sr 4d": 2, "the rest": 1}, "shares_of_the_lowest_empty_state_percent": {"Np 5f": 90, "S 3p": 4, "Sr 4d": 3, "Np 6d": 2, "the rest": 2}}, "ground_state": {"method": "r²SCAN+rVV10", "program": "our DFT code", "energy_above_hull_meV_per_atom": null, "magnetic_order": "antiferromagnetic"}, "notes_on_the_results": {"notes": ["Part of Np 6d lies far down, among the s bands, which pull its lower mark down to −11.7 eV, and can pull its centre too, which comes out at −4.17 eV, so neither is given as a value.", "The remaining notes are on the crystal's structure and ground state.", "The gap can differ in other magnetic orders that lie close in energy.", "The f electrons can settle in several states here, and a plain start needn't reach the lowest. So after a first relaxation and search of the magnetic orders, our DFT code searched for it, on coarse settings and with no symmetry imposed. The r²SCAN+rVV10 structure and order were then found again, starting from that search's orbitals. A lower state may still exist, as in a larger cell. The crystal isn't compared with competing phases, since their orbitals weren't searched in that way. The ground state wasn't run with spin–orbit coupling."]}, "run_times": {"this_property": ["Our DFT code, r²SCAN+rVV10 single point with density of states, 2 runs (14 atoms, 72 k-points, 520-point k-mesh for the density of states, spin-polarised): 91 s to 1.8 min each on 16 vCPUs (Intel Xeon).", "Of these, the runs added for the analysis of the shells (methods run: r²SCAN+rVV10) used 24 vCPU-minutes.", "Of these, the runs added for the analysis of the band edges (methods run: r²SCAN+rVV10) used 28 vCPU-minutes.", "A calculation may also rest on runs that weren't added for it."]}}